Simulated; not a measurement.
{"formula": "La3Ru2Sn2", "space_group": "Immm", "property": "optical response and colour of a metal", "method": {"name": "r²SCAN", "program": "dft", "known_error": "In our tests on 21 metals, its reflectance near 633 nm missed the measured one by 4 percentage points in the median, but by 19 to 28 in copper, TiN and AuAl₂, and in an earlier test by 38 in VN."}, "notes": ["The spectrum is that of independent particles, without local fields or spin–orbit coupling. The free electrons' damping isn't calculated, but taken as 0.1 eV. The transitions between bands are smeared by 0.1 eV, and their lifetimes, which would smooth peaks and dips, are left out.", "A reflectance is a flat surface's at normal incidence, and the colour is that of its mirror reflection in daylight. They and ε are means over polarisations. The film is free-standing and has that mean ε, and the sunlight is AM1.5G. The sphere is far smaller than the wavelength, and a value for a range is a mean over photon energy. The dip is the lowest clear local minimum from 390 to 750 nm, and its place is only rough.", "r²SCAN misplaces the f levels of La, so the transitions from or to them are unreliable.", "The lowest plasmon is taken as the first energy at which ε₁ rises through zero with an ε₂ under 2, or under 5 if that zero is sharp. The strongest peak of energy loss can lie far higher. Over 8 eV ε₁ often grazes zero, so the plasmon can be many eV wide, and another zero could have counted. Its energy hasn't been tested against measurement."], "structure": {"cell": {"a": 4.512, "b": 4.715, "c": 18.314}, "sites": [["La", "2a", 0, 0, 0], ["La", "4j", 0.5, 0, 0.3278], ["Ru", "4i", 0, 0, 0.437], ["Sn", "4j", 0.5, 0, 0.1378]], "relaxed_in": "r²SCAN", "starting_structure": "a calculated one from the Alexandria database"}, "values": {"unscreened_plasma_energy_of_free_electrons_eV": 2.22, "least_unscreened_plasma_energy_over_polarisations_eV": 1.82, "polarisation_of_plasmon_and_onset": "along a", "lowest_plasmon_eV": 12.77, "interband_onset_eV": null, "reflectance_percent": {"450 nm": 48, "550 nm": 44, "633 nm": 45, "650 nm": 46}, "permittivity_at_633_nm": {"ε1": 3.3, "ε2": 15}, "dip_in_reflectance": {"wavelength_nm": 500, "reflectance_percent": 44}, "interband_ε2": {"0.5 eV": 51, "0.75 eV": 37, "1 eV": 26, "1.25 eV": 25, "1.5 eV": 20, "2 eV": 15, "3 eV": 13, "5 eV": 6.5}, "colour_CIELAB": {"L*": 73, "a*": 2, "b*": -3, "C*": 4}, "sunlight_absorbed_by_an_opaque_piece_percent": 49, "daylight_through_a_10_nm_film_percent": 30, "width_of_hyperbolic_range_eV": 0.0, "absorption_of_a_small_sphere_in_water_um2_per_um3": {"400 to 700 nm": 15, "700 to 1350 nm": 6.3}, "mean_interband_ε2_from_800_to_2500_nm": 30}, "ground_state": {"method": "r²SCAN", "program": "dft", "energy_above_hull_meV_per_atom": 91, "magnetic_order": "none"}, "notes_on_the_results": {"notes": ["The free electrons' plasma energy is 2.22 eV (2.5 along a, 2.2 along b and 1.8 along c). The plasmon is given for light polarised along a, where the crystal conducts best. That polarisation's ε₁ first rises through zero at 0.51 eV, but with an ε₂ of 41 that is too damped to count as a plasmon. The lowest zero that is sharp, or has little loss, is the plasmon at 12.77 eV.", "For light polarised along a, the ε₂ of the transitions between bands is already over 1 at 0.3 eV, the lowest energy that is looked at, so no onset is given. A clear window, in which it stays under 1 just above the plasmon, is looked for only where the plasmon lies under 5 eV.", "At 633 nm, depending on the polarisation, it reflects 46% along a, 41% along b and 49% along c, a contrast of 9 points by the unrounded values.", "The absorption of a small sphere of it in water has no strong, clear peak between 0.5 and 5 eV, but rises to 75 μm² per μm³ by 5 eV. The sphere's plasmon needs ε₁ near −3.5 and a small ε₂.", "From 2.81 eV to 3.62 eV, ε₁ is negative for one polarisation and positive for another, and that is the widest of several such stretches. But to count as hyperbolic it has to be larger in size than ε₂ in both, and no such range is 0.05 eV wide. Within that stretch it comes nearest at 3.51 eV, where ε is 0.05 + 9.1i along a, 2.1 + 14i along b and −2.0 + 14i along c."]}, "run_times": {"this_property": ["r²SCAN single point with independent-particle optics (7 atoms, 320 k-points, 160-point k-mesh for the optics, 147 bands, k·p interpolation between the k-points): 2.1 min on 4 vCPUs (AMD EPYC)."]}}